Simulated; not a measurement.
{"formula": "Y3IrAu2Zn3", "space_group": "P-62m", "property": "Bader charges", "method": {"name": "r²SCAN, with Bader's analysis of the density", "program": "our DFT code", "known_error": "In our tests on over 100 crystals, our DFT code's and VASP's mean charges of an element differed by 0.01 e in the median, and by about 0.3 e at most, in perchlorates, where our DFT code's match a calculation with all the electrons."}, "notes": ["A Bader charge is not an oxidation state: in a salt it's usually smaller, and in an alloy it also counts how the atoms share the space.", "Our own script averages the atoms' charges, and gives any maximum of the density on a bond between two like atoms of a non-metal or metalloid to those atoms.", "Electrons between the atoms, as in an electride, count as an atom's unless the density has a maximum there.", "The values leave out spin–orbit coupling."], "structure": {"cell": {"a": 7.19, "c": 4.061}, "sites": [["Y", "3f", 0.3971, 0, 0], ["Ir", "1a", 0, 0, 0], ["Au", "2d", "1/3", "2/3", 0.5], ["Zn", "3g", 0.7675, 0, 0.5]], "relaxed_in": "r²SCAN", "starting_structure": "a calculated one from the Open Quantum Materials Database"}, "values": {"mean_charges_e": {"Y": 1.73, "Ir": -1.71, "Au": -1.74, "Zn": 0.0}, "mean_basin_volumes_Å3": {"Y": 15.6, "Ir": 25.8, "Au": 29.8, "Zn": 16.6}}, "ground_state": {"method": "r²SCAN", "program": "our DFT code", "energy_above_hull_meV_per_atom": 22, "magnetic_order": "none"}, "run_times": {"this_property": ["Our DFT code, r²SCAN single point with Bader charges (9 atoms, 588 k-points): 32 s on 4 vCPUs (AMD EPYC)."]}}